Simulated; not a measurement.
{"formula": "Sr4SnTe5", "space_group": "I4/mmm", "property": "lattice thermal conductivity", "of": {"temperature_K": 300}, "method": {"name": "harmonic phonons by finite displacements in r²SCAN+rVV10", "program": "Our DFT code for the forces and phonopy 4.13 for the interpolation, with our own scripts for the force constants and sums", "known_error": "In our tests of r²SCAN, 11 of 136 crystals with a measured structure had an imaginary mode, and in 7 crystals whose lowest mode was at 20i to 73i cm⁻¹, VASP's lay within 9 cm⁻¹ of it."}, "notes": ["The values leave out spin–orbit coupling.", "The remaining notes are on the crystal's structure and ground state.", "Without spin–orbit coupling, a narrow gap in r²SCAN+rVV10 of a compound of Sb, Te, Hg or Tl can be too wide as well as too narrow.", "With spin–orbit coupling a gap in r²SCAN+rVV10 is usually too narrow, so it needn't be nearer the real one than the gap without."], "structure": {"cell": {"a": 4.669, "c": 33.121}, "sites": [["Sr", "4e", 0, 0, 0.1994], ["Sr", "4e", 0, 0, 0.4011], ["Sn", "2a", 0, 0, 0], ["Te", "2b", 0, 0, 0.5], ["Te", "4e", 0, 0, 0.0978], ["Te", "4e", 0, 0, 0.3002]], "relaxed_in": "r²SCAN+rVV10", "starting_structure": "a calculated one from the Alexandria database"}, "values": {"conductivity_W_per_m_K": null}, "ground_state": {"method": "r²SCAN+rVV10", "program": "our DFT code", "energy_above_hull_meV_per_atom": 20, "magnetic_order": "none"}, "notes_on_the_results": {"notes": ["No conductivity was calculated, since the Boltzmann equation needs every phonon to be real.", "There are imaginary modes at 3 of the 4 wavevectors that were calculated. The lowest calculated mode is 68i cm⁻¹ at Γ. It has 52% of its kinetic energy on Sn and 47% on Te, and moves the atoms mostly perpendicular to c. So the crystal would distort at 0 K, unless zero-point motion prevents it. Heat can make such a structure stable, which harmonic phonons can't show."]}, "run_times": {"this_property": ["Our DFT code, r²SCAN+rVV10 single point (10 atoms, 200 k-points): 22 s on 4 vCPUs (AMD EPYC).", "Our DFT code, r²SCAN+rVV10 single point, 35 runs: from 22 s (10 atoms, 200 k-points) to 58 s (20 atoms, 100 k-points) on 16 vCPUs (AMD EPYC), summing to 24 min.", "Our DFT code, r²SCAN DFPT permittivity and Born charges with their ground state (10 atoms, 81 k-points, 169-point k-mesh for the density and further k-points of its own for the field's response): 57 s on 16 vCPUs (AMD EPYC).", "phonopy, phonon spectrum and thermal properties from given force constants (10 atoms): 2 s on 4 vCPUs (AMD EPYC).", "phonopy, phonon density of states from given force constants (10 atoms): 2 s on 4 vCPUs (AMD EPYC).", "Together these used 6.7 vCPU-hours."]}}